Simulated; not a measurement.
{"formula": "La2Ga2Te", "space_group": "R-3m", "property": "surface energy and work function", "of": {"face": "(1 0 -1 1)", "termination": "La, with Ga at 0.88 Å beneath it as cut"}, "method": {"name": "r²SCAN+rVV10 on a slab", "program": "dft", "known_error": "In our r²SCAN tests, work functions were 0.2 eV too low on average and up to 0.7 (37 faces of 16 crystals), and five elements' mean surface energies within 21% of measurement; compounds' are untested."}, "notes": ["The surface stress is rough: in our test on one face of a metal, it went from 0.8 to 1.9 N/m with the mesh and the thickness.", "The cut breaks 16.1 La–Ga (3.14 to 3.50 Å), 5.4 La–Te (3.25 Å) and 2.7 Ga–Ga (2.57 Å) bonds per nm², for the two new faces together.", "The slab is bare and stoichiometric. A learned potential (PET-OMat) chose its cut and starting positions, from which r²SCAN+rVV10 relaxed it. A reconstruction may have been missed, and no other thickness was tried.", "The values leave out spin–orbit coupling."], "values": {"surface_energy_J_per_m2": 1.23, "work_function_eV": 2.64, "tensile_surface_stress_averaged_over_directions_N_per_m": 0.6, "outer_atoms_move_out_from_slab_middle_A": {"La": -0.22}}, "structure": {"cell": {"a": 4.347, "c": 25.372}, "sites": [["La", "6c", 0, 0, 0.4149], ["Ga", "6c", 0, 0, 0.1776], ["Te", "3a", 0, 0, 0]], "relaxed_in": "r²SCAN+rVV10", "starting_structure": "a guess, made by putting other elements into another crystal's structure, and relaxing or resizing it with learned potentials", "slab": {"atoms": 20, "thickness_A": 14.9, "surface_cell": {"a": 4.35, "b": 8.82, "gamma": 104.3}}}, "ground_state": {"method": "r²SCAN+rVV10", "program": "dft", "energy_above_hull_meV_per_atom": 0, "magnetic_order": "none"}, "run_times": {"this_property": ["The learned potential PET-OMat, first guess at the structure, which DFT may not use (5 atoms): 14 s on 4 vCPUs (AMD EPYC).", "The learned potential PET-OMat, screening and relaxations of candidate slabs, 3 runs (at most 112 atoms): from 15 s (1 face) to 1.7 min (14 faces) on 16 vCPUs (AMD EPYC), summing to 2.5 min.", "r²SCAN+rVV10 relaxation in a fixed cell, 3 runs (cell with vacuum): from 50 s (20 atoms, 45 k-points, 5 steps) to 2.3 min (25 atoms, 36 k-points, 6 steps) on 16 vCPUs (Intel Xeon), summing to 4.3 min.", "r²SCAN+rVV10 single point, 6 runs: from 34 s (5 atoms, 1,638 k-points) to 2.5 min (25 atoms, 78 k-points, cell with vacuum) on 16 vCPUs (Intel Xeon), summing to 7.5 min.", "Together these used 3.8 vCPU-hours.", "These runs were for 3 cuts of its faces together."]}}